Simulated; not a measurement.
{"formula": "Sr2Au4Zn3Al", "space_group": "P-4m2", "property": "optical response and colour of a metal", "method": {"name": "r²SCAN", "program": "dft", "known_error": "In our tests on 21 metals, its reflectance near 633 nm missed the measured one by 4 percentage points in the median, but by 19 to 28 in copper, TiN and AuAl₂, and in an earlier test by 38 in VN."}, "notes": ["The spectrum is that of independent particles, without local fields or spin–orbit coupling. The free electrons' damping isn't calculated, but taken as 0.1 eV. The transitions between bands are smeared by 0.1 eV, and their lifetimes, which would smooth peaks and dips, are left out.", "A reflectance is a flat surface's at normal incidence, and the colour is that of its mirror reflection in daylight. They and ε are means over polarisations. The film is free-standing and has that mean ε, and the sunlight is AM1.5G. The sphere is far smaller than the wavelength, and a value for a range is a mean over photon energy.", "r²SCAN puts the filled d bands of Au too high, so any transitions from them begin too low, in a true metal by some tenths of an eV.", "The lowest plasmon is taken as the first energy at which ε₁ rises through zero with an ε₂ under 2, or under 5 if that zero is sharp. The strongest peak of energy loss can lie far higher. Over 8 eV ε₁ often grazes zero, so the plasmon can be many eV wide, and another zero could have counted. Its energy hasn't been tested against measurement."], "structure": {"cell": {"a": 4.567, "c": 10.204}, "sites": [["Sr", "2g", 0, 0.5, 0.2432], ["Au", "1a", 0, 0, 0], ["Au", "1b", 0.5, 0.5, 0], ["Au", "2g", 0, 0.5, 0.6239], ["Zn", "1c", 0.5, 0.5, 0.5], ["Zn", "2g", 0, 0.5, 0.8753], ["Al", "1d", 0, 0, 0.5]], "relaxed_in": "r²SCAN", "starting_structure": "a calculated one from the Alexandria database"}, "values": {"unscreened_plasma_energy_of_free_electrons_eV": 4.65, "least_unscreened_plasma_energy_over_polarisations_eV": 3.56, "polarisation_of_plasmon_and_onset": "across c", "lowest_plasmon_eV": 8.52, "interband_onset_eV": null, "reflectance_percent": {"450 nm": 66, "550 nm": 69, "633 nm": 71, "650 nm": 71}, "permittivity_at_633_nm": {"ε1": -15, "ε2": 17}, "interband_ε2": {"0.5 eV": 106, "0.75 eV": 62, "1 eV": 40, "1.25 eV": 29, "1.5 eV": 23, "2 eV": 16, "3 eV": 6.5, "5 eV": 4.8}, "plasmonic_quality_−ε1/ε2_at_633_nm": 0.84, "colour_CIELAB": {"L*": 87, "a*": 0, "b*": 3, "C*": 3}, "sunlight_absorbed_by_an_opaque_piece_percent": 28, "daylight_through_a_10_nm_film_percent": 28, "width_of_hyperbolic_range_eV": 0.0, "absorption_of_a_small_sphere_in_water_um2_per_um3": {"400 to 700 nm": 20, "700 to 1350 nm": 4.1}, "mean_interband_ε2_from_800_to_2500_nm": 47}, "ground_state": {"method": "r²SCAN", "program": "dft", "energy_above_hull_meV_per_atom": 12, "magnetic_order": "none"}, "notes_on_the_results": {"notes": ["The free electrons' plasma energy is 4.65 eV (5.1 across c and 3.6 along c). The plasmon is given for light polarised across c, where the crystal conducts best. That polarisation's ε₁ first rises through zero at 4.29 eV, but with an ε₂ of 2.9 that is too damped to count as a plasmon. With such a loss a zero counts only if its width is under a fifth of its energy, and this one's width is 1.46 eV. The lowest zero that is sharp, or has little loss, is the plasmon at 8.52 eV. By axis, the lowest plasmons are: none under 8 eV (a zero at 4.29 eV is too damped) across c and 4.08 eV (a zero at 0.33 eV is too damped) along c.", "Up to 8 eV, the mean ε₂ of the transitions between bands has a local peak of 5.2 at 5.2 eV. For light polarised across c, the ε₂ of the transitions between bands is already over 1 at 0.3 eV, the lowest energy that is looked at, so no onset is given. A clear window, in which it stays under 1 just above the plasmon, is looked for only where the plasmon lies under 5 eV.", "Between 0.5 and 5 eV, a small sphere of it in water absorbs with its most prominent peak at 3.79 eV, where its cross-section for each volume is 154 μm² per μm³ and ε is −3.5 + 2.5i for the polarisation that absorbs most. The sphere's plasmon needs ε₁ near −3.5 and a small ε₂.", "From 5.16 eV to 5.64 eV, ε₁ is negative for one polarisation and positive for another, and that is the widest of several such stretches. But to count as hyperbolic it has to be larger in size than ε₂ in both, and no such range is 0.05 eV wide. Within that stretch it comes nearest at 5.32 eV, where ε is −0.51 + 5.0i across c and 0.59 + 5.5i along c."]}, "run_times": {"this_property": ["r²SCAN single point with independent-particle optics (10 atoms, 294 k-points, 147-point k-mesh for the optics, 142 bands, k·p interpolation between the k-points): 86 s on 4 vCPUs (AMD EPYC)."]}}